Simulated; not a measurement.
{"formula": "Li4Y3PaTe8", "space_group": "R-3m", "property": "magnetic ground state among collinear orders", "method": {"name": "r²SCAN+rVV10", "program": "dft", "known_error": "On compounds of Ce, Yb and the actinides in our tests, it told rightly whether a magnet has a net moment or is an antiferromagnet in 29 of 41, and gave moments to 30 of 43 that have no magnetic order. Its competing phases and elements may have used any of our builds. Put on one zero, their energies agreed within 0.13 meV per atom in nine of ten, but about one magnetic run in fifty ended in another state."}, "notes": ["The moments are spins alone, and a site's is that within a sphere whose radius is about 0.4 of its atom's shortest bond.", "The values with spin–orbit coupling rest on a further run, with no atom moved and the spins started along c. All the others leave it out.", "Few compounds of Pa have been made, so a missing competing phase is likelier than usual.", "A partly filled 5f shell has several states in r²SCAN, and a calculation can end in one that is up to 0.1 eV per atom above the lowest, with another gap and another ranking of the magnetic orders. In our tests, r²SCAN's volumes for metals with moments on uranium, plutonium or americium ran from 6% too small to 15% too large.", "r²SCAN+rVV10 can give a metal moments that are too large, or that the real one lacks, and can choose the wrong order."], "caution": "Some of these results are doubtful; see the notes after them.", "values": {"magnetic_order": "antiferromagnetic", "kind_of_order_is_decided_in_this_method": false, "net_moment_μB_per_formula_unit": 0.0, "site_moments_μB": {"Y": [0.05, -0.05, 0.0], "Pa": [1.34, -1.34]}, "with_spin_orbit": {"sizes_of_spin_moments_μB": {"Pa": 1.18}}, "without_it_on_the_same_k_points": {"sizes_of_spin_moments_μB": {"Pa": 1.37}}, "list_of_orders": [{"order": "the ground state's order (spins opposed in 1/3 of the Pa–Pa pairs at 8.64 Å)", "energy_meV_per_magnetic_atom": -27}, {"order": "spins opposed in all of the Pa–Pa pairs at 8.64 Å", "energy_meV_per_magnetic_atom": -2.7}, {"order": "parallel spins", "energy_meV_per_magnetic_atom": 0}]}, "structure": {"cell": {"a": 8.652, "c": 21.125}, "sites": [["Li", "3a", 0, 0, 0], ["Li", "9e", 0.5, 0, 0], ["Y", "9d", 0.5, 0, 0.5], ["Pa", "3b", 0, 0, 0.5], ["Te", "6c", 0, 0, 0.2519], ["Te", "18h", 0.1649, 0.8351, 0.0803]], "relaxed_in": "r²SCAN+rVV10", "starting_structure": "a calculated one from the Alexandria database"}, "ground_state": {"method": "r²SCAN+rVV10", "program": "dft", "energy_above_hull_meV_per_atom": 22}, "notes_on_the_results": {"notes": ["By their coarse meshes of k-points, the list's energies can be several meV off.", "The moments on protactinium are the spins alone, without the orbital moment, which opposes the spin and is usually as large or larger. The real moments on protactinium, and their order, may be quite different, and in many such metals they vanish.", "The magnetic order is undecided, since the states that were compared may fill their orbitals differently. The values are for the one that ends lowest. Spins are opposed in 1/3 of the Pa–Pa pairs at 8.63 Å and in 2/3 at 8.65 Å. The spins form alternating (101) layers, 7.1 Å apart. With its spins parallel, the net moment is 1.88 μB per formula unit, which counts the spin outside the spheres too.", "This is the lowest state found from ten collinear starts. The list's distances and energies, per Pa, are from rougher runs with fewer k-points, on one structure close to the final one. With the two compared states relaxed and with the full k-points, this state lies 30 meV per Pa below parallel spins.", "Parallel spins weren't found with it split alike, so the difference between the two isn't a coupling of spins alone.", "The ground state's Fermi level lies about 0.5 eV above a gap of about 1.2 eV, with 4 electrons between them for every 32 atoms. DFT can miss strong correlation in the 5f bands of protactinium, so the real states at the Fermi level may be quite different."]}}